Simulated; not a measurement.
{"material": "amorphous Al₀.₈Zr₀.₂O₁.₃₇N₀.₁₅ on GaN", "family": "amorphous insulators on GaN and silicon carbide", "design": {"channel": "GaN", "host": "Al", "guest": "Zr", "share": 0.2, "nitrogen": 0.1}, "what": "one periodic stack of amorphous Al₀.₈Zr₀.₂O₁.₃₇N₀.₁₅ and GaN(0001), with two interfaces", "formula": "Al40Ga120Zr10H18N128O77", "method": "Quenched from the melt with the learned potential PET-MAD, and partly relaxed in r²SCAN with the channel's inner planes held. The barriers use this stack's line-up, HSE06 edges for the channel, and dielectric-dependent PBE0 edges for the vibrating glass. The channel is two mirrored halves, whose backs are capped with hydrogen and face each other across a gap.", "check_against_measurements": {"summary": "Barriers for holes were compared with 18 photoemission values from three groups, mostly of simple oxides on GaN. A change of insulator within one group's values was 0.63 eV off, against 1.03 eV for predicting no change, but among the metal oxides alone it was hardly better than predicting no change. Barriers for electrons failed the same check (1.6 eV off, no better than no change), and oxynitrides, the interface's own dipole and the other properties are unchecked.", "properties": {"barrier for holes": {"bar": "missed, with an error in a change of 0.63 eV, where 0.5 was allowed and predicting no change gives 1.03", "least_change_taken_as_resolved": "0.65 eV"}}, "failed": {"barrier for electrons": "an error in a change of 1.63 eV, against a bar of 0.50 and 1.60 for predicting no change"}}, "caveats": ["The hybrid's gaps of these glasses can miss those of real films by about 2 eV either way. Silica's is 9.9 eV against a measured 8.9 (Afanas'ev and Stesmans, 2000), and MgO's barriers on GaN are 2.3 eV for holes and 0.1 for electrons, against a measured 1.2 and 2.8 (Supardan and colleagues, 2019)."], "caution": "Some of these results are doubtful; see the notes after them.", "against_photoemission": "This very pair wasn't compared. In the check's Al₂O₃ on GaN, the insulator's conduction edge over the channel's valence edge is 0.13 eV above the median of 3 series of measurements (whose values span 0.8 eV), and the barrier for holes is within 0.1 eV of the median of 2 series of measurements (whose values span 0.8 eV). Nitrogen moves the valence edge, and this design may miss by another amount.", "quench_ps": 13.8, "barriers_ev": {"electrons": 1.663, "holes": 1.33}, "r2scan_gap_at_one_k_point_ev": 2.041, "largest_force_left_ev_angstrom": 0.046, "structure_from_learned_potential": {"lattice_angstrom": [[9.567, 5.524, 0.0], [-9.567, 5.524, 0.0], [0.0, 0.0, 45.995]], "sites_fractional": [["Ga", 0.0158, 0.5092, 0.608], ["Ga", 0.17, 0.8319, 0.6088], ["Ga", 0.0002, 0.9971, 0.6107], ["Ga", 0.1715, 0.3382, 0.6092], ["Ga", 0.344, 0.6757, 0.6086], ["Ga", 0.3385, 0.1705, 0.6132], ["Ga", 0.5049, 0.5028, 0.6133], ["Ga", 0.6717, 0.8405, 0.6103], ["Ga", 0.5106, 0.008, 0.6091], ["Ga", 0.6768, 0.3399, 0.6083], ["Ga", 0.8367, 0.6657, 0.6085], ["Ga", 0.8448, 0.1736, 0.6099], ["N", 0.1787, 0.6746, 0.5937], ["N", 0.3383, 0.0047, 0.598], ["N", 0.1699, 0.1661, 0.5977], ["N", 0.3414, 0.5052, 0.5969], ["N", 0.509, 0.8417, 0.5947], ["N", 0.5045, 0.3363, 0.5976], ["N", 0.6687, 0.6691, 0.5976], ["N", 0.8398, 0.004, 0.5958], ["N", 0.6761, 0.1728, 0.5952], ["N", 0.844, 0.5042, 0.5949], ["N", 0.0039, 0.8348, 0.5958], ["N", 0.0072, 0.3378, 0.5947], ["Ga", 0.1682, 0.6676, 0.5525], ["Ga", 0.3341, 0.0011, 0.5543], ["Ga", 0.1669, 0.166, 0.5544], ["Ga", 0.3347, 0.5009, 0.554], ["Ga", 0.5013, 0.8345, 0.5531], ["Ga", 0.4999, 0.3337, 0.5544], ["Ga", 0.6659, 0.6667, 0.5543], ["Ga", 0.8341, 0.0005, 0.5537], ["Ga", 0.6682, 0.1673, 0.5532], ["Ga", 0.8349, 0.5004, 0.5529], ["Ga", 0.0005, 0.8339, 0.5534], ["Ga", 0.0005, 0.3334, 0.553], ["N", 0.0, 0.5, 0.5396], ["N", 0.1667, 0.8333, 0.5396], ["N", 0.0, 0.0, 0.5396], ["N", 0.1667, 0.3333, 0.5396], ["N", 0.3333, 0.6667, 0.5396], ["N", 0.3333, 0.1667, 0.5396], ["N", 0.5, 0.5, 0.5396], ["N", 0.6667, 0.8333, 0.5396], ["N", 0.5, 0.0, 0.5396], ["N", 0.6667, 0.3333, 0.5396], ["N", 0.8333, 0.6667, 0.5396], ["N", 0.8333, 0.1667, 0.5396], ["Ga", 0.0, 0.5, 0.4971], ["Ga", 0.1667, 0.8333, 0.4971], ["Ga", 0.0, 0.0, 0.4971], ["Ga", 0.1667, 0.3333, 0.4971], ["Ga", 0.3333, 0.6667, 0.4971], ["Ga", 0.3333, 0.1667, 0.4971], ["Ga", 0.5, 0.5, 0.4971], ["Ga", 0.6667, 0.8333, 0.4971], ["Ga", 0.5, 0.0, 0.4971], ["Ga", 0.6667, 0.3333, 0.4971], ["Ga", 0.8333, 0.6667, 0.4971], ["Ga", 0.8333, 0.1667, 0.4971], ["N", 0.1667, 0.6667, 0.4832], ["N", 0.3333, 1.0, 0.4832], ["N", 0.1667, 0.1667, 0.4832], ["N", 0.3333, 0.5, 0.4832], ["N", 0.5, 0.8333, 0.4832], ["N", 0.5, 0.3333, 0.4832], ["N", 0.6667, 0.6667, 0.4832], ["N", 0.8333, 1.0, 0.4832], ["N", 0.6667, 0.1667, 0.4832], ["N", 0.8333, 0.5, 0.4832], ["N", 0.0, 0.8333, 0.4832], ["N", 1.0, 0.3333, 0.4832], ["Ga", 0.1667, 0.6667, 0.4406], ["Ga", 0.3333, 1.0, 0.4406], ["Ga", 0.1667, 0.1667, 0.4406], ["Ga", 0.3333, 0.5, 0.4406], ["Ga", 0.5, 0.8333, 0.4406], ["Ga", 0.5, 0.3333, 0.4406], ["Ga", 0.6667, 0.6667, 0.4406], ["Ga", 0.8333, 1.0, 0.4406], ["Ga", 0.6667, 0.1667, 0.4406], ["Ga", 0.8333, 0.5, 0.4406], ["Ga", 0.0, 0.8333, 0.4406], ["Ga", 1.0, 0.3333, 0.4406], ["N", 0.0, 0.5, 0.4267], ["N", 0.1667, 0.8333, 0.4267], ["N", 0.0, 0.0, 0.4267], ["N", 0.1667, 0.3333, 0.4267], ["N", 0.3333, 0.6667, 0.4267], ["N", 0.3333, 0.1667, 0.4267], ["N", 0.5, 0.5, 0.4267], ["N", 0.6667, 0.8333, 0.4267], ["N", 0.5, 0.0, 0.4267], ["N", 0.6667, 0.3333, 0.4267], ["N", 0.8333, 0.6667, 0.4267], ["N", 0.8333, 0.1667, 0.4267], ["Ga", 0.0, 0.5, 0.3841], ["Ga", 0.1667, 0.8333, 0.3841], ["Ga", 0.0, 0.0, 0.3841], ["Ga", 0.1667, 0.3333, 0.3841], ["Ga", 0.3333, 0.6667, 0.3841], ["Ga", 0.3333, 0.1667, 0.3841], ["Ga", 0.5, 0.5, 0.3841], ["Ga", 0.6667, 0.8333, 0.3841], ["Ga", 0.5, 0.0, 0.3841], ["Ga", 0.6667, 0.3333, 0.3841], ["Ga", 0.8333, 0.6667, 0.3841], ["Ga", 0.8333, 0.1667, 0.3841], ["N", 0.1667, 0.6667, 0.3702], ["N", 0.3333, 1.0, 0.3702], ["N", 0.1667, 0.1667, 0.3702], ["N", 0.3333, 0.5, 0.3702], ["N", 0.5, 0.8333, 0.3702], ["N", 0.5, 0.3333, 0.3702], ["N", 0.6667, 0.6667, 0.3702], ["N", 0.8333, 1.0, 0.3702], ["N", 0.6667, 0.1667, 0.3702], ["N", 0.8333, 0.5, 0.3702], ["N", 0.0, 0.8333, 0.3702], ["N", 1.0, 0.3333, 0.3702], ["H", 0.3333, 1.0, 0.3481], ["H", 0.1667, 0.1667, 0.3481], ["H", 0.3333, 0.5, 0.3481], ["H", 0.5, 0.8333, 0.3481], ["H", 0.6667, 0.6667, 0.3481], ["H", 0.6667, 0.1667, 0.3481], ["H", 0.8333, 0.5, 0.3481], ["H", 0.0, 0.8333, 0.3481], ["H", 1.0, 0.3333, 0.3481], ["Ga", 0.0052, 0.5061, 0.0031], ["Ga", 0.1639, 0.8315, 0.0026], ["Ga", 0.9938, 0.9984, 0.0009], ["Ga", 0.1571, 0.3321, 0.9954], ["Ga", 0.3331, 0.6688, 0.0041], ["Ga", 0.3351, 0.1653, 0.9993], ["Ga", 0.4921, 0.4976, 0.9994], ["Ga", 0.6619, 0.8295, 0.9979], ["Ga", 0.4977, 0.0002, 0.0009], ["Ga", 0.6693, 0.3404, 0.9955], ["Ga", 0.8351, 0.6664, 0.0002], ["Ga", 0.8295, 0.1667, 0.001], ["N", 0.168, 0.6705, 0.0171], ["N", 0.3326, 0.9999, 0.0146], ["N", 0.1668, 0.1689, 0.0119], ["N", 0.3255, 0.4936, 0.0137], ["N", 0.5048, 0.8381, 0.0151], ["N", 0.4992, 0.3336, 0.0121], ["N", 0.6635, 0.6644, 0.0126], ["N", 0.827, 0.9971, 0.0137], ["N", 0.6641, 0.1719, 0.013], ["N", 0.833, 0.5003, 0.0142], ["N", 0.9975, 0.8329, 0.0151], ["N", 0.9964, 0.3329, 0.014], ["Ga", 0.1667, 0.6673, 0.0582], ["Ga", 0.3336, 0.0003, 0.0568], ["Ga", 0.1673, 0.168, 0.0552], ["Ga", 0.3317, 0.4975, 0.0561], ["Ga", 0.5019, 0.8348, 0.0569], ["Ga", 0.5007, 0.3334, 0.0554], ["Ga", 0.6663, 0.6667, 0.0557], ["Ga", 0.832, 0.999, 0.0562], ["Ga", 0.6666, 0.1685, 0.0557], ["Ga", 0.8323, 0.4994, 0.0563], ["Ga", 0.9994, 0.833, 0.057], ["Ga", 0.0004, 0.333, 0.0564], ["N", 0.0, 0.5, 0.0704], ["N", 0.1667, 0.8333, 0.0704], ["N", 0.0, 0.0, 0.0704], ["N", 0.1667, 0.3333, 0.0704], ["N", 0.3333, 0.6667, 0.0704], ["N", 0.3333, 0.1667, 0.0704], ["N", 0.5, 0.5, 0.0704], ["N", 0.6667, 0.8333, 0.0704], ["N", 0.5, 0.0, 0.0704], ["N", 0.6667, 0.3333, 0.0704], ["N", 0.8333, 0.6667, 0.0704], ["N", 0.8333, 0.1667, 0.0704], ["Ga", 0.0, 0.5, 0.1129], ["Ga", 0.1667, 0.8333, 0.1129], ["Ga", 0.0, 0.0, 0.1129], ["Ga", 0.1667, 0.3333, 0.1129], ["Ga", 0.3333, 0.6667, 0.1129], ["Ga", 0.3333, 0.1667, 0.1129], ["Ga", 0.5, 0.5, 0.1129], ["Ga", 0.6667, 0.8333, 0.1129], ["Ga", 0.5, 0.0, 0.1129], ["Ga", 0.6667, 0.3333, 0.1129], ["Ga", 0.8333, 0.6667, 0.1129], ["Ga", 0.8333, 0.1667, 0.1129], ["N", 0.1667, 0.6667, 0.1269], ["N", 0.3333, 1.0, 0.1269], ["N", 0.1667, 0.1667, 0.1269], ["N", 0.3333, 0.5, 0.1269], ["N", 0.5, 0.8333, 0.1269], ["N", 0.5, 0.3333, 0.1269], ["N", 0.6667, 0.6667, 0.1269], ["N", 0.8333, 1.0, 0.1269], ["N", 0.6667, 0.1667, 0.1269], ["N", 0.8333, 0.5, 0.1269], ["N", 0.0, 0.8333, 0.1269], ["N", 1.0, 0.3333, 0.1269], ["Ga", 0.1667, 0.6667, 0.1694], ["Ga", 0.3333, 1.0, 0.1694], ["Ga", 0.1667, 0.1667, 0.1694], ["Ga", 0.3333, 0.5, 0.1694], ["Ga", 0.5, 0.8333, 0.1694], ["Ga", 0.5, 0.3333, 0.1694], ["Ga", 0.6667, 0.6667, 0.1694], ["Ga", 0.8333, 1.0, 0.1694], ["Ga", 0.6667, 0.1667, 0.1694], ["Ga", 0.8333, 0.5, 0.1694], ["Ga", 0.0, 0.8333, 0.1694], ["Ga", 1.0, 0.3333, 0.1694], ["N", 0.0, 0.5, 0.1833], ["N", 0.1667, 0.8333, 0.1833], ["N", 0.0, 0.0, 0.1833], ["N", 0.1667, 0.3333, 0.1833], ["N", 0.3333, 0.6667, 0.1833], ["N", 0.3333, 0.1667, 0.1833], ["N", 0.5, 0.5, 0.1833], ["N", 0.6667, 0.8333, 0.1833], ["N", 0.5, 0.0, 0.1833], ["N", 0.6667, 0.3333, 0.1833], ["N", 0.8333, 0.6667, 0.1833], ["N", 0.8333, 0.1667, 0.1833], ["Ga", 0.0, 0.5, 0.2259], ["Ga", 0.1667, 0.8333, 0.2259], ["Ga", 0.0, 0.0, 0.2259], ["Ga", 0.1667, 0.3333, 0.2259], ["Ga", 0.3333, 0.6667, 0.2259], ["Ga", 0.3333, 0.1667, 0.2259], ["Ga", 0.5, 0.5, 0.2259], ["Ga", 0.6667, 0.8333, 0.2259], ["Ga", 0.5, 0.0, 0.2259], ["Ga", 0.6667, 0.3333, 0.2259], ["Ga", 0.8333, 0.6667, 0.2259], ["Ga", 0.8333, 0.1667, 0.2259], ["N", 0.1667, 0.6667, 0.2398], ["N", 0.3333, 1.0, 0.2398], ["N", 0.1667, 0.1667, 0.2398], ["N", 0.3333, 0.5, 0.2398], ["N", 0.5, 0.8333, 0.2398], ["N", 0.5, 0.3333, 0.2398], ["N", 0.6667, 0.6667, 0.2398], ["N", 0.8333, 1.0, 0.2398], ["N", 0.6667, 0.1667, 0.2398], ["N", 0.8333, 0.5, 0.2398], ["N", 0.0, 0.8333, 0.2398], ["N", 1.0, 0.3333, 0.2398], ["H", 0.3333, 1.0, 0.262], ["H", 0.1667, 0.1667, 0.262], ["H", 0.3333, 0.5, 0.262], ["H", 0.5, 0.8333, 0.262], ["H", 0.6667, 0.6667, 0.262], ["H", 0.6667, 0.1667, 0.262], ["H", 0.8333, 0.5, 0.262], ["H", 0.0, 0.8333, 0.262], ["H", 1.0, 0.3333, 0.262], ["N", 0.4076, 0.6876, 0.7392], ["O", 0.1068, 0.3198, 0.957], ["O", 0.4229, 0.8104, 0.8565], ["O", 0.3307, 0.1262, 0.9582], ["O", 0.9268, 0.6804, 0.697], ["O", 0.1279, 0.9244, 0.6917], ["O", 0.9122, 0.3903, 0.9202], ["Al", 0.7529, 0.0955, 0.7213], ["Al", 0.0087, 0.2888, 0.7708], ["O", 0.0785, 0.5653, 0.8515], ["Al", 0.5686, 0.4319, 0.9367], ["O", 0.4873, 0.1145, 0.8762], ["Al", 0.9554, 0.2681, 0.9372], ["O", 0.4062, 0.9376, 0.7591], ["N", 0.8337, 0.2927, 0.8655], ["N", 0.8626, 0.1842, 0.6517], ["Al", 0.5562, 0.5371, 0.6912], ["O", 0.0143, 0.9833, 0.8664], ["O", 0.6889, 0.9593, 0.7485], ["Al", 0.7716, 0.1294, 0.8852], ["Al", 0.5244, 0.2941, 0.8729], ["Al", 0.8347, 0.7628, 0.8066], ["Al", 0.2153, 0.6985, 0.6664], ["Al", 0.9935, 0.8056, 0.6661], ["O", 0.6698, 0.8765, 0.6496], ["Zr", 0.2852, 0.36, 0.8224], ["O", 0.637, 0.2608, 0.8112], ["Zr", 0.7478, 0.427, 0.7791], ["O", 0.7218, 0.0275, 0.8526], ["O", 0.3586, 0.1653, 0.7836], ["O", 0.7116, 0.3467, 0.648], ["O", 0.616, 0.9217, 0.6995], ["O", 0.8577, 0.1466, 0.7938], ["O", 0.1348, 0.7905, 0.6483], ["Al", 0.9782, 0.0193, 0.9011], ["Al", 0.4572, 0.6527, 0.9438], ["Al", 0.1069, 0.985, 0.8363], ["Al", 0.3144, 0.5801, 0.7722], ["Al", 0.4106, 0.8673, 0.7951], ["O", 0.8443, 0.5293, 0.7426], ["O", 0.131, 0.0176, 0.9141], ["O", 0.0287, 0.5552, 0.9642], ["Zr", 0.0689, 0.0064, 0.7747], ["Al", 0.2724, 0.0909, 0.688], ["O", 0.5909, 0.2706, 0.7521], ["Al", 0.1027, 0.5291, 0.8155], ["Al", 0.7699, 0.7526, 0.9396], ["O", 0.3509, 0.6409, 0.9118], ["Al", 0.5964, 0.7957, 0.7267], ["N", 0.6486, 0.8178, 0.9535], ["N", 0.3386, 0.6866, 0.9648], ["O", 0.6782, 0.1848, 0.7006], ["O", 0.1065, 0.3696, 0.8085], ["Al", 0.3844, 0.9487, 0.858], ["Al", 0.7042, 0.1932, 0.6623], ["Al", 0.2658, 0.5109, 0.7176], ["O", 0.5751, 0.7228, 0.874], ["O", 0.9944, 0.9772, 0.9615], ["O", 0.8751, 0.2674, 0.743], ["O", 0.6552, 0.5958, 0.9172], ["Zr", 0.2093, 0.7022, 0.9391], ["N", 0.6843, 0.38, 0.9549], ["O", 0.1971, 0.1934, 0.6964], ["O", 0.3203, 0.4926, 0.8543], ["Al", 0.7403, 0.9707, 0.784], ["O", 0.0828, 0.5254, 0.6454], ["Al", 0.8745, 0.511, 0.9443], ["O", 0.5474, 0.0406, 0.6492], ["O", 0.3827, 0.4893, 0.7916], ["O", 0.58, 0.8801, 0.8049], ["Al", 0.0567, 0.186, 0.7149], ["O", 0.0099, 0.6491, 0.9131], ["Al", 0.5061, 0.8818, 0.6688], ["O", 0.8447, 0.6678, 0.9594], ["O", 0.375, 0.4559, 0.7008], ["Al", 0.4512, 0.1738, 0.8139], ["Al", 0.8084, 0.503, 0.6726], ["Al", 0.3299, 0.7986, 0.7291], ["O", 0.3512, 0.8502, 0.6914], ["O", 0.8468, 0.9, 0.7853], ["O", 0.2956, 0.8949, 0.91], ["O", 0.2117, 0.9261, 0.8558], ["O", 0.7508, 0.5895, 0.7947], ["O", 0.6877, 0.4561, 0.8705], ["Al", 0.3929, 0.0996, 0.7518], ["Al", 0.0228, 0.3638, 0.6662], ["O", 0.4149, 0.1457, 0.7124], ["Zr", 0.4592, 0.0904, 0.9241], ["O", 0.1691, 0.3395, 0.6494], ["O", 0.6476, 0.4363, 0.6954], ["O", 0.0227, 0.8563, 0.8093], ["O", 0.2698, 0.6792, 0.7985], ["Al", 0.616, 0.8464, 0.8436], ["O", 0.4217, 0.2746, 0.8411], ["O", 0.2027, 0.9945, 0.7463], ["O", 0.9199, 0.6924, 0.8651], ["O", 0.5159, 0.0082, 0.9598], ["O", 0.3305, 0.1871, 0.654], ["O", 0.861, 0.8351, 0.907], ["O", 0.3714, 0.733, 0.6473], ["O", 0.8143, 0.1435, 0.9602], ["O", 0.9176, 0.1376, 0.9066], ["Al", 0.3907, 0.6492, 0.8747], ["O", 0.948, 0.8225, 0.7453], ["O", 0.1454, 0.1311, 0.8146], ["O", 0.8857, 0.0661, 0.7026], ["O", 0.4179, 0.9977, 0.82], ["O", 0.4762, 0.5033, 0.9577], ["O", 0.1682, 0.8458, 0.9616], ["O", 0.6381, 0.0583, 0.9121], ["O", 0.9147, 0.4308, 0.8015], ["Al", 0.3031, 0.3345, 0.6694], ["Zr", 0.7259, 0.6621, 0.8746], ["Al", 0.5953, 0.2751, 0.714], ["Al", 0.8355, 0.0058, 0.6655], ["Al", 0.6617, 0.9945, 0.9459], ["Zr", 0.0803, 0.8391, 0.8903], ["O", 0.844, 0.6473, 0.6482], ["N", 0.665, 0.6823, 0.7152], ["Al", 0.1541, 0.9952, 0.9509], ["Zr", 0.9159, 0.4944, 0.8777], ["O", 0.187, 0.591, 0.6971], ["O", 0.0819, 0.3462, 0.702], ["Zr", 0.7891, 0.2259, 0.8253], ["O", 0.9063, 0.426, 0.6864], ["O", 0.4829, 0.4804, 0.6537], ["O", 0.7361, 0.772, 0.8358], ["O", 0.9527, 0.9434, 0.6512], ["O", 0.0566, 0.1654, 0.7538], ["Al", 0.8163, 0.6725, 0.727], ["N", 0.1501, 0.4611, 0.7527], ["Al", 0.092, 0.8391, 0.7257], ["O", 0.4808, 0.2906, 0.9105], ["O", 0.1457, 0.7217, 0.7365], ["Zr", 0.0074, 0.4923, 0.7257]]}, "structure_after_r2scan": {"lattice_angstrom": [[9.567, 5.524, 0.0], [-9.567, 5.524, 0.0], [0.0, 0.0, 45.995]], "sites_fractional": [["Ga", 0.0126, 0.5062, 0.6082], ["Ga", 0.1667, 0.8287, 0.609], ["Ga", 0.9974, 0.9941, 0.6107], ["Ga", 0.1685, 0.3355, 0.6093], ["Ga", 0.3411, 0.673, 0.6087], ["Ga", 0.3352, 0.1674, 0.6132], ["Ga", 0.5014, 0.4995, 0.6135], ["Ga", 0.6685, 0.8377, 0.6105], ["Ga", 0.5074, 0.005, 0.6092], ["Ga", 0.6737, 0.3368, 0.6084], ["Ga", 0.8334, 0.6623, 0.6086], ["Ga", 0.8416, 0.1706, 0.6099], ["N", 0.1757, 0.6716, 0.5939], ["N", 0.3353, 0.0017, 0.5981], ["N", 0.1672, 0.1637, 0.5977], ["N", 0.3387, 0.5027, 0.597], ["N", 0.5062, 0.8392, 0.5948], ["N", 0.5017, 0.3336, 0.5977], ["N", 0.6659, 0.6664, 0.5978], ["N", 0.8372, 0.0013, 0.5958], ["N", 0.673, 0.1699, 0.5953], ["N", 0.8411, 0.5014, 0.5949], ["N", 0.0009, 0.8318, 0.5959], ["N", 0.0046, 0.3353, 0.5948], ["Ga", 0.1679, 0.6674, 0.5526], ["Ga", 0.3337, 0.0008, 0.5544], ["Ga", 0.1666, 0.1658, 0.5545], ["Ga", 0.3345, 0.5006, 0.5541], ["Ga", 0.501, 0.8343, 0.5532], ["Ga", 0.4996, 0.3335, 0.5545], ["Ga", 0.6655, 0.6664, 0.5544], ["Ga", 0.8338, 0.0003, 0.5537], ["Ga", 0.6679, 0.167, 0.5533], ["Ga", 0.8347, 0.5001, 0.553], ["Ga", 0.0001, 0.8335, 0.5535], ["Ga", 0.0003, 0.3332, 0.5531], ["N", 0.0, 0.5, 0.5396], ["N", 0.1667, 0.8333, 0.5396], ["N", 0.0, 0.0, 0.5396], ["N", 0.1667, 0.3333, 0.5396], ["N", 0.3333, 0.6667, 0.5396], ["N", 0.3333, 0.1667, 0.5396], ["N", 0.5, 0.5, 0.5396], ["N", 0.6667, 0.8333, 0.5396], ["N", 0.5, 0.0, 0.5396], ["N", 0.6667, 0.3333, 0.5396], ["N", 0.8333, 0.6667, 0.5396], ["N", 0.8333, 0.1667, 0.5396], ["Ga", 0.0, 0.5, 0.4971], ["Ga", 0.1667, 0.8333, 0.4971], ["Ga", 0.0, 0.0, 0.4971], ["Ga", 0.1667, 0.3333, 0.4971], ["Ga", 0.3333, 0.6667, 0.4971], ["Ga", 0.3333, 0.1667, 0.4971], ["Ga", 0.5, 0.5, 0.4971], ["Ga", 0.6667, 0.8333, 0.4971], ["Ga", 0.5, 0.0, 0.4971], ["Ga", 0.6667, 0.3333, 0.4971], ["Ga", 0.8333, 0.6667, 0.4971], ["Ga", 0.8333, 0.1667, 0.4971], ["N", 0.1667, 0.6667, 0.4832], ["N", 0.3333, 1.0, 0.4832], ["N", 0.1667, 0.1667, 0.4832], ["N", 0.3333, 0.5, 0.4832], ["N", 0.5, 0.8333, 0.4832], ["N", 0.5, 0.3333, 0.4832], ["N", 0.6667, 0.6667, 0.4832], ["N", 0.8333, 1.0, 0.4832], ["N", 0.6667, 0.1667, 0.4832], ["N", 0.8333, 0.5, 0.4832], ["N", 0.0, 0.8333, 0.4832], ["N", 1.0, 0.3333, 0.4832], ["Ga", 0.1667, 0.6667, 0.4406], ["Ga", 0.3333, 1.0, 0.4406], ["Ga", 0.1667, 0.1667, 0.4406], ["Ga", 0.3333, 0.5, 0.4406], ["Ga", 0.5, 0.8333, 0.4406], ["Ga", 0.5, 0.3333, 0.4406], ["Ga", 0.6667, 0.6667, 0.4406], ["Ga", 0.8333, 1.0, 0.4406], ["Ga", 0.6667, 0.1667, 0.4406], ["Ga", 0.8333, 0.5, 0.4406], ["Ga", 0.0, 0.8333, 0.4406], ["Ga", 1.0, 0.3333, 0.4406], ["N", 0.0, 0.5, 0.4267], ["N", 0.1667, 0.8333, 0.4267], ["N", 0.0, 0.0, 0.4267], ["N", 0.1667, 0.3333, 0.4267], ["N", 0.3333, 0.6667, 0.4267], ["N", 0.3333, 0.1667, 0.4267], ["N", 0.5, 0.5, 0.4267], ["N", 0.6667, 0.8333, 0.4267], ["N", 0.5, 0.0, 0.4267], ["N", 0.6667, 0.3333, 0.4267], ["N", 0.8333, 0.6667, 0.4267], ["N", 0.8333, 0.1667, 0.4267], ["Ga", 0.0, 0.5, 0.3841], ["Ga", 0.1667, 0.8333, 0.3841], ["Ga", 0.0, 0.0, 0.3841], ["Ga", 0.1667, 0.3333, 0.3841], ["Ga", 0.3333, 0.6667, 0.3841], ["Ga", 0.3333, 0.1667, 0.3841], ["Ga", 0.5, 0.5, 0.3841], ["Ga", 0.6667, 0.8333, 0.3841], ["Ga", 0.5, 0.0, 0.3841], ["Ga", 0.6667, 0.3333, 0.3841], ["Ga", 0.8333, 0.6667, 0.3841], ["Ga", 0.8333, 0.1667, 0.3841], ["N", 0.1667, 0.6667, 0.3702], ["N", 0.3333, 1.0, 0.3702], ["N", 0.1667, 0.1667, 0.3702], ["N", 0.3333, 0.5, 0.3702], ["N", 0.5, 0.8333, 0.3702], ["N", 0.5, 0.3333, 0.3702], ["N", 0.6667, 0.6667, 0.3702], ["N", 0.8333, 1.0, 0.3702], ["N", 0.6667, 0.1667, 0.3702], ["N", 0.8333, 0.5, 0.3702], ["N", 0.0, 0.8333, 0.3702], ["N", 1.0, 0.3333, 0.3702], ["H", 0.3333, 1.0, 0.3481], ["H", 0.1667, 0.1667, 0.3481], ["H", 0.3333, 0.5, 0.3481], ["H", 0.5, 0.8333, 0.3481], ["H", 0.6667, 0.6667, 0.3481], ["H", 0.6667, 0.1667, 0.3481], ["H", 0.8333, 0.5, 0.3481], ["H", 0.0, 0.8333, 0.3481], ["H", 1.0, 0.3333, 0.3481], ["Ga", 0.002, 0.5036, 0.0032], ["Ga", 0.162, 0.8295, 0.0025], ["Ga", 0.9928, 0.9976, 0.001], ["Ga", 0.1546, 0.3302, 0.9954], ["Ga", 0.3305, 0.6671, 0.0039], ["Ga", 0.3328, 0.163, 0.9991], ["Ga", 0.4896, 0.4952, 0.9994], ["Ga", 0.6594, 0.8268, 0.998], ["Ga", 0.496, 0.999, 0.0009], ["Ga", 0.6673, 0.3391, 0.9955], ["Ga", 0.8333, 0.6654, 0.0002], ["Ga", 0.8273, 0.1643, 0.0009], ["N", 0.1654, 0.6686, 0.0169], ["N", 0.3307, 0.9982, 0.0145], ["N", 0.1657, 0.1681, 0.012], ["N", 0.3236, 0.4922, 0.0137], ["N", 0.5026, 0.8364, 0.0149], ["N", 0.4969, 0.3315, 0.0121], ["N", 0.6614, 0.6623, 0.0126], ["N", 0.8252, 0.9953, 0.0136], ["N", 0.6626, 0.1703, 0.013], ["N", 0.8309, 0.4994, 0.0143], ["N", 0.9962, 0.8318, 0.0151], ["N", 0.9942, 0.3309, 0.014], ["Ga", 0.1665, 0.6672, 0.0581], ["Ga", 0.3334, 0.0001, 0.0567], ["Ga", 0.1673, 0.1681, 0.0552], ["Ga", 0.3314, 0.4974, 0.0561], ["Ga", 0.5017, 0.8347, 0.0568], ["Ga", 0.5003, 0.333, 0.0554], ["Ga", 0.666, 0.6665, 0.0557], ["Ga", 0.8317, 0.9988, 0.0562], ["Ga", 0.6663, 0.1683, 0.0557], ["Ga", 0.8321, 0.4995, 0.0563], ["Ga", 0.9992, 0.8328, 0.0569], ["Ga", 0.0001, 0.3328, 0.0563], ["N", 0.0, 0.5, 0.0704], ["N", 0.1667, 0.8333, 0.0704], ["N", 0.0, 0.0, 0.0704], ["N", 0.1667, 0.3333, 0.0704], ["N", 0.3333, 0.6667, 0.0704], ["N", 0.3333, 0.1667, 0.0704], ["N", 0.5, 0.5, 0.0704], ["N", 0.6667, 0.8333, 0.0704], ["N", 0.5, 0.0, 0.0704], ["N", 0.6667, 0.3333, 0.0704], ["N", 0.8333, 0.6667, 0.0704], ["N", 0.8333, 0.1667, 0.0704], ["Ga", 0.0, 0.5, 0.1129], ["Ga", 0.1667, 0.8333, 0.1129], ["Ga", 0.0, 0.0, 0.1129], ["Ga", 0.1667, 0.3333, 0.1129], ["Ga", 0.3333, 0.6667, 0.1129], ["Ga", 0.3333, 0.1667, 0.1129], ["Ga", 0.5, 0.5, 0.1129], ["Ga", 0.6667, 0.8333, 0.1129], ["Ga", 0.5, 0.0, 0.1129], ["Ga", 0.6667, 0.3333, 0.1129], ["Ga", 0.8333, 0.6667, 0.1129], ["Ga", 0.8333, 0.1667, 0.1129], ["N", 0.1667, 0.6667, 0.1269], ["N", 0.3333, 1.0, 0.1269], ["N", 0.1667, 0.1667, 0.1269], ["N", 0.3333, 0.5, 0.1269], ["N", 0.5, 0.8333, 0.1269], ["N", 0.5, 0.3333, 0.1269], ["N", 0.6667, 0.6667, 0.1269], ["N", 0.8333, 1.0, 0.1269], ["N", 0.6667, 0.1667, 0.1269], ["N", 0.8333, 0.5, 0.1269], ["N", 0.0, 0.8333, 0.1269], ["N", 1.0, 0.3333, 0.1269], ["Ga", 0.1667, 0.6667, 0.1694], ["Ga", 0.3333, 1.0, 0.1694], ["Ga", 0.1667, 0.1667, 0.1694], ["Ga", 0.3333, 0.5, 0.1694], ["Ga", 0.5, 0.8333, 0.1694], ["Ga", 0.5, 0.3333, 0.1694], ["Ga", 0.6667, 0.6667, 0.1694], ["Ga", 0.8333, 1.0, 0.1694], ["Ga", 0.6667, 0.1667, 0.1694], ["Ga", 0.8333, 0.5, 0.1694], ["Ga", 0.0, 0.8333, 0.1694], ["Ga", 1.0, 0.3333, 0.1694], ["N", 0.0, 0.5, 0.1833], ["N", 0.1667, 0.8333, 0.1833], ["N", 0.0, 0.0, 0.1833], ["N", 0.1667, 0.3333, 0.1833], ["N", 0.3333, 0.6667, 0.1833], ["N", 0.3333, 0.1667, 0.1833], ["N", 0.5, 0.5, 0.1833], ["N", 0.6667, 0.8333, 0.1833], ["N", 0.5, 0.0, 0.1833], ["N", 0.6667, 0.3333, 0.1833], ["N", 0.8333, 0.6667, 0.1833], ["N", 0.8333, 0.1667, 0.1833], ["Ga", 0.0, 0.5, 0.2259], ["Ga", 0.1667, 0.8333, 0.2259], ["Ga", 0.0, 0.0, 0.2259], ["Ga", 0.1667, 0.3333, 0.2259], ["Ga", 0.3333, 0.6667, 0.2259], ["Ga", 0.3333, 0.1667, 0.2259], ["Ga", 0.5, 0.5, 0.2259], ["Ga", 0.6667, 0.8333, 0.2259], ["Ga", 0.5, 0.0, 0.2259], ["Ga", 0.6667, 0.3333, 0.2259], ["Ga", 0.8333, 0.6667, 0.2259], ["Ga", 0.8333, 0.1667, 0.2259], ["N", 0.1667, 0.6667, 0.2398], ["N", 0.3333, 1.0, 0.2398], ["N", 0.1667, 0.1667, 0.2398], ["N", 0.3333, 0.5, 0.2398], ["N", 0.5, 0.8333, 0.2398], ["N", 0.5, 0.3333, 0.2398], ["N", 0.6667, 0.6667, 0.2398], ["N", 0.8333, 1.0, 0.2398], ["N", 0.6667, 0.1667, 0.2398], ["N", 0.8333, 0.5, 0.2398], ["N", 0.0, 0.8333, 0.2398], ["N", 1.0, 0.3333, 0.2398], ["H", 0.3333, 1.0, 0.262], ["H", 0.1667, 0.1667, 0.262], ["H", 0.3333, 0.5, 0.262], ["H", 0.5, 0.8333, 0.262], ["H", 0.6667, 0.6667, 0.262], ["H", 0.6667, 0.1667, 0.262], ["H", 0.8333, 0.5, 0.262], ["H", 0.0, 0.8333, 0.262], ["H", 1.0, 0.3333, 0.262], ["N", 0.397, 0.6766, 0.7394], ["O", 0.1017, 0.3167, 0.957], ["O", 0.4125, 0.7993, 0.8567], ["O", 0.327, 0.1212, 0.958], ["O", 0.9181, 0.6738, 0.6973], ["O", 0.1179, 0.9161, 0.6917], ["O", 0.9059, 0.3826, 0.9198], ["Al", 0.743, 0.0849, 0.7215], ["Al", 0.9984, 0.2774, 0.771], ["O", 0.0693, 0.5536, 0.8518], ["Al", 0.5614, 0.4236, 0.9367], ["O", 0.4777, 0.1035, 0.8762], ["Al", 0.9501, 0.2617, 0.937], ["O", 0.3952, 0.9262, 0.7592], ["N", 0.8216, 0.2822, 0.8651], ["N", 0.8576, 0.1788, 0.6517], ["Al", 0.5475, 0.5276, 0.6915], ["O", 0.0067, 0.9742, 0.8665], ["O", 0.6795, 0.949, 0.7487], ["Al", 0.7647, 0.1208, 0.8851], ["Al", 0.5149, 0.2833, 0.8727], ["Al", 0.827, 0.7541, 0.8066], ["Al", 0.2081, 0.6914, 0.6667], ["Al", 0.9856, 0.7983, 0.6662], ["O", 0.6645, 0.8728, 0.6497], ["Zr", 0.2731, 0.3485, 0.8225], ["O", 0.6251, 0.2506, 0.8112], ["Zr", 0.7375, 0.4167, 0.7792], ["O", 0.7116, 0.0168, 0.8529], ["O", 0.3449, 0.1499, 0.7836], ["O", 0.7063, 0.3409, 0.648], ["O", 0.6046, 0.9115, 0.6999], ["O", 0.8472, 0.1364, 0.7939], ["O", 0.1275, 0.7834, 0.6483], ["Al", 0.9718, 0.0118, 0.9012], ["Al", 0.4503, 0.6457, 0.9435], ["Al", 0.0977, 0.9762, 0.8362], ["Al", 0.3037, 0.5687, 0.7725], ["Al", 0.4002, 0.8559, 0.7951], ["O", 0.8335, 0.5177, 0.7424], ["O", 0.1245, 0.0088, 0.9139], ["O", 0.0226, 0.5489, 0.9642], ["Zr", 0.0616, 0.9966, 0.7745], ["Al", 0.2627, 0.0823, 0.6881], ["O", 0.5795, 0.2588, 0.7523], ["Al", 0.0905, 0.5171, 0.8156], ["Al", 0.7604, 0.7433, 0.9392], ["O", 0.3425, 0.6313, 0.9117], ["Al", 0.586, 0.7852, 0.7269], ["N", 0.6417, 0.8108, 0.9535], ["N", 0.3328, 0.681, 0.9645], ["O", 0.6706, 0.1765, 0.7007], ["O", 0.0963, 0.3596, 0.8084], ["Al", 0.3736, 0.9369, 0.8582], ["Al", 0.6989, 0.1879, 0.6625], ["Al", 0.2572, 0.5011, 0.7179], ["O", 0.5638, 0.7096, 0.8737], ["O", 0.9947, 0.9779, 0.9618], ["O", 0.8654, 0.256, 0.7429], ["O", 0.648, 0.587, 0.9171], ["Zr", 0.2022, 0.6938, 0.9389], ["N", 0.6815, 0.3779, 0.955], ["O", 0.1877, 0.1847, 0.6965], ["O", 0.3082, 0.4795, 0.8547], ["Al", 0.7312, 0.9602, 0.7841], ["O", 0.0768, 0.5201, 0.6457], ["Al", 0.8699, 0.5082, 0.944], ["O", 0.5421, 0.0354, 0.6494], ["O", 0.3716, 0.4776, 0.7918], ["O", 0.5703, 0.8694, 0.805], ["Al", 0.047, 0.1768, 0.715], ["O", 0.998, 0.6405, 0.9135], ["Al", 0.4976, 0.8756, 0.6691], ["O", 0.8398, 0.6653, 0.9594], ["O", 0.3661, 0.4466, 0.7009], ["Al", 0.4395, 0.1616, 0.8138], ["Al", 0.8008, 0.4959, 0.6729], ["Al", 0.3189, 0.7873, 0.7292], ["O", 0.3412, 0.8418, 0.6917], ["O", 0.8389, 0.8913, 0.7854], ["O", 0.2879, 0.885, 0.9095], ["O", 0.2014, 0.9153, 0.8556], ["O", 0.7426, 0.5806, 0.7946], ["O", 0.6768, 0.4461, 0.8703], ["Al", 0.3821, 0.0877, 0.7517], ["Al", 0.0174, 0.3588, 0.6663], ["O", 0.4058, 0.1367, 0.7122], ["Zr", 0.4524, 0.0812, 0.9238], ["O", 0.1636, 0.3348, 0.6494], ["O", 0.6385, 0.4264, 0.6954], ["O", 0.0151, 0.8471, 0.8092], ["O", 0.2588, 0.6683, 0.7987], ["Al", 0.6057, 0.8353, 0.8437], ["O", 0.4096, 0.2607, 0.8412], ["O", 0.1925, 0.9835, 0.7455], ["O", 0.9111, 0.6827, 0.8649], ["O", 0.5119, 0.004, 0.9599], ["O", 0.3216, 0.1794, 0.654], ["O", 0.8532, 0.8277, 0.9068], ["O", 0.365, 0.7281, 0.6475], ["O", 0.8091, 0.1381, 0.9601], ["O", 0.9116, 0.1307, 0.9065], ["Al", 0.3797, 0.6375, 0.8745], ["O", 0.9382, 0.8113, 0.7457], ["O", 0.1344, 0.1212, 0.8146], ["O", 0.8763, 0.0567, 0.7025], ["O", 0.4082, 0.9863, 0.8201], ["O", 0.4696, 0.4967, 0.9578], ["O", 0.164, 0.8404, 0.9615], ["O", 0.6316, 0.0504, 0.912], ["O", 0.9036, 0.4201, 0.8018], ["Al", 0.2953, 0.3263, 0.6696], ["Zr", 0.7169, 0.6521, 0.8742], ["Al", 0.5862, 0.2653, 0.7143], ["Al", 0.8301, 0.9998, 0.6653], ["Al", 0.6564, 0.9887, 0.9459], ["Zr", 0.0705, 0.8295, 0.8901], ["O", 0.8379, 0.6402, 0.6483], ["N", 0.6555, 0.6728, 0.7154], ["Al", 0.1504, 0.9903, 0.9508], ["Zr", 0.9061, 0.4832, 0.8776], ["O", 0.1798, 0.5822, 0.6972], ["O", 0.073, 0.3374, 0.7021], ["Zr", 0.7746, 0.2115, 0.8253], ["O", 0.8991, 0.4191, 0.6865], ["O", 0.4759, 0.4734, 0.6538], ["O", 0.7281, 0.7631, 0.8358], ["O", 0.9466, 0.9372, 0.6509], ["O", 0.047, 0.1548, 0.7537], ["Al", 0.8058, 0.6622, 0.7276], ["N", 0.14, 0.4501, 0.7527], ["Al", 0.0798, 0.827, 0.7254], ["O", 0.4756, 0.2817, 0.9106], ["O", 0.1347, 0.7107, 0.7364], ["Zr", 0.9985, 0.4815, 0.7259]]}, "definitions": "The barrier for holes is the channel's valence edge less the insulator's, and that for electrons is the insulator's conduction edge less the channel's. By our own rule, the glass's valence edge passes over one filled level for every 20 anions, which in oxides usually puts it 0.2 to 0.7 eV under the highest, and with nitrogen can put it further. Its conduction edge passes over up to as many empty levels that are spread over fewer than ten atoms.", "notes_on_the_results": {"known_limit": "Against 12 measured cases on GaN and SiC, ten of this method's conduction edges were within about 0.8 eV, as often high as low. MgO's was about 3 eV too low, and that of an oxide of Al and Ti 1.5 eV too high. So a change in the barrier for electrons between insulators was no better than predicting none. "}, "run_times": ["r²SCAN and HSE06 on the channel's crystal (4 atoms): 11 s on 16 vCPUs (Intel Xeon).", "melt, quench and vibrations of the glass with PET-MAD, 6 runs (116 atoms): 2,374 to 2,609 s each on 4 vCPUs (AMD EPYC).", "r²SCAN relaxation of the glass in the DFT code, 6 runs (116 atoms): 86 to 431 s each on 16 vCPUs (AMD EPYC, Intel Xeon).", "levels of the glass in the DFT code, once with HSE06 and twice with dielectric-dependent PBE0, 6 runs (116 atoms): 149 to 804 s each on 16 vCPUs (AMD EPYC, Intel Xeon).", "melt and quench of the insulator on the channel with PET-MAD, 10 runs (303 atoms): 665 to 1,702 s each on 16 vCPUs (AMD EPYC, Intel Xeon).", "r²SCAN relaxation of the stack in the DFT code, 10 runs (393 atoms): 339 to 525 s each on 16 vCPUs (AMD EPYC, Intel Xeon)."]}